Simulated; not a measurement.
{"formula": "GdF3", "space_group": "Pnma", "property": "lattice thermal conductivity", "of": {"temperature_K": 300}, "method": {"name": "the phonons' Boltzmann equation with three-phonon, four-phonon and isotope scattering but none by spins, and wave-like tunnelling between branches, on forces from r²SCAN", "program": "The DFT code, phono3py 4.13 and FourPhonon 1.3, with our own scripts for the force constants", "known_error": "In our test of r²SCAN near 300 K on 44 crystals that are bonded in three dimensions, it lay typically 13% above single crystals' measured values and 50% above polycrystals', and one in ten was off by a factor of 2. None of those was a metal or a magnet, or held hydrogen."}, "notes": ["The conductivity is a mean over directions, for the perfect lattice as it is at 0 K, whether or not that survives to this temperature.", "The force constants were fitted to the forces in 86 randomly displaced supercells, with Born charges found by perturbation theory with PBEsol, on the crystal as relaxed in that.", "The forces are those of the ferromagnetic state that was calculated, at 0 K. Heat that the spins carry is left out, and so is their scattering of phonons. That scattering would lower the lattice's part, above all where the spins are disordered. In our test at 300 K, MnF₂, MnO and MnTe, and NiO and Fe₂O₃ with a U, came out at 0.7 to 1.4 times their measured conductivities, but Cr₂O₃ at 3.4 times.", "The strongest bonds set the cubic forces' share, which says little of a loosely held atom.", "The carriers' medians are weighted by the heat that each mode carries, and that of the free path needn't be the product of the other two. These medians follow whichever modes still carry the heat, so more scattering can raise them.", "Branches are counted from the lowest at each wavevector.", "The phonons' mesh has 441 wavevectors, and a listed mode's share of the heat is that of all its equivalent wavevectors together. The modes nearest Γ also stand for the longer waves that the mesh misses, so their shares, and those of the lowest frequencies, depend on the mesh.", "Tunnelling between branches is in the conductivity, and is left out of the shares of the heat and of the medians.", "An element's sites are numbered in the order in which the structure lists them.", "The heat capacity and the diffusivity too are the vibrations' alone.", "Wavevectors q are in the reciprocal axes of the conventional cell.", "The remaining notes are on the crystal's structure and ground state.", "The gap of a halide in r²SCAN is typically 25 to 35% too narrow, by our tests.", "r²SCAN can choose the wrong magnetic order, or give one to a crystal that really has none."], "caution": "The crystal's structure or ground state is in some doubt; see the notes after the results.", "structure": {"cell": {"a": 6.561, "b": 6.982, "c": 4.387}, "sites": [["Gd", "4c", 0.1314, 0.25, 0.0647], ["F", "4c", 0.4798, 0.25, 0.9199], ["F", "8d", 0.1653, 0.564, 0.8878]], "relaxed_in": "r²SCAN", "starting_structure": "a calculated one from the Open Quantum Materials Database"}, "values": {"conductivity_W_per_m_K": 4.1, "conductivity_by_axis_W_per_m_K": {"a": 4.4, "b": 4.5, "c": 3.3}, "isotopically_pure_conductivity_W_per_m_K": 4.1, "conductivity_in_100_nm_grains_W_per_m_K": 3.1, "conductivity_by_axis_within_one_100_nm_grain_W_per_m_K": {"a": 3.4, "b": 3.3, "c": 2.6}, "frequency_below_which_heat_is_carried_in_100_nm_grains_cm-1": {"50%": 75, "90%": 203}, "percent_of_heat_by_the_lowest_three_branches_in_100_nm_grains": 57, "lattice_thermal_diffusivity_mm2_per_s": 1.4, "isochoric_heat_capacity_MJ_per_m3_K": 2.87, "heat_carriers": {"median_free_path_nm": 19, "median_speed_km_per_s": 2.7, "median_lifetime_ps": 6.6, "percent_of_heat_capacity_that_carries_half_the_heat": 1.0}, "frequency_below_which_heat_is_carried_cm-1": {"50%": 59, "90%": 182}, "percent_of_heat_by_frequency_cm-1": {"0 to 50": 38, "50 to 100": 34, "100 to 150": 12, "150 to 200": 7, "200 to 250": 3, "250 to 300": 2, "over 300": 3}, "percent_of_heat_by_branch": {"1": 24, "2": 23, "3": 20, "4": 4, "5": 3, "6": 2, "7 to 48": 23}, "modes_that_carry_the_most_heat": [{"branch": 3, "at": "q = (0, 1/7, 0)", "equivalent_wavevectors": 2, "frequency_cm-1": 39, "speed_km_per_s": 5.6, "lifetime_ps": 23, "percent_of_heat": 3.0}, {"branch": 3, "at": "q = (1/7, 1/7, 0)", "equivalent_wavevectors": 4, "frequency_cm-1": 54, "speed_km_per_s": 5.2, "lifetime_ps": 14, "percent_of_heat": 2.8}, {"branch": 3, "at": "q = (1/7, 0, 0)", "equivalent_wavevectors": 2, "frequency_cm-1": 39, "speed_km_per_s": 5.3, "lifetime_ps": 22, "percent_of_heat": 2.8}, {"branch": 2, "at": "q = (0, 1/7, 0)", "equivalent_wavevectors": 2, "frequency_cm-1": 19, "speed_km_per_s": 2.8, "lifetime_ps": 81, "percent_of_heat": 2.5}, {"branch": 1, "at": "q = (1/7, 0, 0)", "equivalent_wavevectors": 2, "frequency_cm-1": 20, "speed_km_per_s": 2.8, "lifetime_ps": 69, "percent_of_heat": 2.4}, {"branch": 1, "at": "q = (0, 1/7, 0)", "equivalent_wavevectors": 2, "frequency_cm-1": 19, "speed_km_per_s": 2.7, "lifetime_ps": 77, "percent_of_heat": 2.3}, {"branch": 3, "at": "q = (1/7, 1/7, 1/9)", "equivalent_wavevectors": 8, "frequency_cm-1": 67, "speed_km_per_s": 4.8, "lifetime_ps": 6.6, "percent_of_heat": 2.2}, {"branch": 1, "at": "q = (0, 0, 1/9)", "equivalent_wavevectors": 2, "frequency_cm-1": 23, "speed_km_per_s": 2.7, "lifetime_ps": 53, "percent_of_heat": 2.1}], "heat_capacity_weighted_anharmonic_linewidth_percent_of_frequency": 2.8, "cubic_forces_at_classical_thermal_displacements_percent_of_harmonic": 16, "four_phonon_percent_of_heat_carrying_phonons_scattering": 4, "tunnelling_percent_of_conductivity": 10}, "ground_state": {"method": "r²SCAN", "program": "dft", "energy_above_hull_meV_per_atom": 0, "magnetic_order": "ferromagnetic", "kind_of_order_is_decided_in_this_method": false}, "notes_on_the_results": {"notes": ["The conductivity would be 4% higher without four-phonon scattering, and unchanged in the relaxation-time approximation.", "Our own correction for the longest sound waves, which phono3py's mesh samples poorly, gives 13% of the conductivity.", "The grains' walls are taken to scatter every phonon. The conductivity in grains includes 0.39 W/(m K) of tunnelling, which was calculated again with the walls' scattering added to the modes' widths. The values by axis within one grain include tunnelling.", "Tunnelling isn't calculated again for the mean values without four-phonon scattering and with one isotope of each element, but is held at 0.39 W/(m K).", "By the fitted force constants, the lowest optical mode at Γ is 88 cm⁻¹, with 94% of its kinetic energy on Gd; and the lowest mode of the waves that double the cell, at q = (0, 1/2, 0), is 63 cm⁻¹, with 82% of its kinetic energy on Gd and 18% on F (12% on F2). A mode can be low because its atoms are heavy, so these shares needn't show which atom is held most loosely.", "A separate calculation of its harmonic spectrum, by frozen waves, found no imaginary mode at its own wavevectors.", "The remaining notes are on the crystal's structure and ground state.", "The magnetic order is undecided, since the lowest states are too close to rank with confidence.", "The gap depends on the order: in r²SCAN and on the same k-points, another state, with opposed spins and no net moment, has a gap that is 0.13 eV wider."]}, "run_times": {"this_property": ["Drawing of randomly displaced supercells: 2 s on 4 vCPUs (AMD EPYC).", "r²SCAN single point, 90 runs (spin-polarised): from 9 s (48 atoms, 2×2×2 k-mesh) to 49 s (80 atoms, 2×2×2 k-mesh) on 16 vCPUs, summing to 37 min.", "PBEsol single point, 2 runs (16 atoms, spin-polarised): 10 s (48 k-points) and 27 s (180 k-points) on 4 vCPUs (AMD EPYC).", "PBEsol relaxation (16 atoms, 48 k-points, spin-polarised, 9 steps): 25 s on 4 vCPUs (AMD EPYC).", "PBEsol single point with band energies, 2 runs (16 atoms, 180 k-points, spin-polarised): 13 s (bands at 25 k-points) and 18 s (bands at 89 k-points) on 16 vCPUs (AMD EPYC).", "PBEsol DFPT permittivity and Born charges with their ground state (16 atoms, 48 k-points, further k-points of its own for the field's response, spin-polarised): 23 s on 16 vCPUs (AMD EPYC).", "phono3py and FourPhonon, phonon Boltzmann transport with three-phonon scattering and randomly sampled four-phonon processes, after a fit of force constants to given forces (16 atoms, 441 three-phonon q-points): 2.9 min on 16 vCPUs (AMD EPYC).", "Together these used 11 vCPU-hours."]}}